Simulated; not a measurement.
{"formula": "MoMnRuAl", "space_group": "F-43m", "property": "relaxed structure and formation energy", "method": {"name": "r²SCAN", "program": "dft", "known_error": "On magnetic metals in our tests, it missed measured formation enthalpies by 0.08 eV per atom and volumes by 2% on average. Its competing phases and elements may have used any of our builds. Put on one zero, their energies agreed within 0.13 meV per atom in nine of ten, but about one magnetic run in fifty ended in another state."}, "notes": ["A learned potential took the relaxation's first steps, and DFT finished it. No distortion of lower symmetry was looked for, except any that an order of spins or orbitals brings, so the crystal may be unstable against one.", "The hull is built from a list of measured and predicted phases of these elements, in the same method. Most of those were relaxed by a learned potential and then loosely by DFT, which in a few left the potential's cell as it was.", "In our tests the cohesive energies of 22 transition metals missed by 0.4 eV per atom on average, and a compound carries its elements' errors in proportion.", "The states at the Fermi level are averaged over about 0.1 eV.", "Our list of phases has no other structure of this formula, so none was compared.", "r²SCAN can give a metal moments that are too large, or that the real one lacks, and can choose the wrong order."], "structure": {"cell": {"a": 6.089}, "sites": [["Mo", "4a", 0, 0, 0], ["Mn", "4c", 0.25, 0.25, 0.25], ["Ru", "4d", 0.75, 0.75, 0.75], ["Al", "4b", 0.5, 0.5, 0.5]], "relaxed_in": "r²SCAN", "before_relaxation": {"source": "a calculated one from the Open Quantum Materials Database", "space_group": "F-43m", "cell": {"a": 6.007}, "sites": [["Mo", "4a", 0, 0, 0], ["Mn", "4c", 0.25, 0.25, 0.25], ["Ru", "4d", 0.75, 0.75, 0.75], ["Al", "4b", 0.5, 0.5, 0.5]]}}, "values": {"formation_energy_eV_per_atom": -0.238, "energy_above_hull_meV_per_atom": 165, "cohesive_energy_eV_per_atom": 4.92, "band_gap_eV": 0.0, "states_at_fermi_level_per_eV_per_atom": 0.56, "unenhanced_sommerfeld_coefficient_mJ_per_K2_per_mol_of_atoms": 1.32, "density_g_per_cm3": 8.21, "volume_Å3_per_atom": 14.11, "magnetic_order": "antiferromagnetic", "kind_of_order_is_decided_in_this_method": true, "net_moment_μB_per_formula_unit": 0.0, "dimensions_of_bonding": 3, "is_polar": false, "nearest_neighbours_Å": {"Mn–Al": 2.64, "Mo–Mn": 2.64, "Mo–Ru": 2.64}, "neighbours": {"Mo": "4 Ru at 2.64 Å, 4 Mn at 2.64 Å and 6 Al at 3.04 Å", "Mn": "4 Mo at 2.64 Å, 4 Al at 2.64 Å and 6 Ru at 3.04 Å", "Ru": "4 Mo at 2.64 Å, 4 Al at 2.64 Å and 6 Mn at 3.04 Å", "Al": "4 Mn at 2.64 Å, 4 Ru at 2.64 Å and 6 Mo at 3.04 Å"}, "lowest_mixture_of_other_formulas": [{"formula": "MnRuAl", "space_group": "P-3m1", "share_of_atoms": 0.75, "formation_energy_eV_per_atom": -0.537, "structure_is_from": "our own calculations"}, {"formula": "Mo", "share_of_atoms": 0.25}], "energy_above_that_mixture_meV_per_atom": 165}, "notes_on_the_results": {"notes": ["The formation energy is relative to bcc Mo, antiferromagnetic δ-Mn (lower in r²SCAN than its usual form), hcp Ru and fcc Al."]}, "run_times": {"relaxation_and_ground_state": ["The learned potential PET-OMat, first guess at the structure, which DFT may not use (4 atoms): 10 s on 4 vCPUs (AMD EPYC).", "r²SCAN single point, 11 runs: from 5 s (4 atoms, 9×9×9 k-mesh, light settings) to 46 s (8 atoms, 768 k-points, spin-polarised) on 4 vCPUs (Intel Xeon), summing to 2.8 min.", "r²SCAN relaxation, 3 runs (4 atoms): from 7 s (9×9×9 k-mesh, 4 steps) to 19 s (16×16×16 k-mesh, 4 steps) on 4 vCPUs (Intel Xeon), summing to 36 s.", "r²SCAN relaxation, 2 runs (spin-polarised): 7 s (4 atoms, 15×15×15 k-mesh, 5 steps) and 12 s (8 atoms, 294 k-points, 6 steps) on 16 vCPUs (AMD EPYC).", "r²SCAN single point (4 atoms, 1,024 k-points, spin-polarised, light settings): 16 s on 4 vCPUs (Intel Xeon).", "r²SCAN single point with band energies (8 atoms, 768 k-points, bands at 193 k-points, spin-polarised): 17 s on 16 vCPUs (AMD EPYC).", "Together these used 25 vCPU-minutes."]}}